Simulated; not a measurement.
{"formula": "V2O5", "space_group": "C2/m", "property": "Bader charges", "method": {"name": "r²SCAN, with Bader's analysis of the density", "program": "our DFT code", "known_error": "In our tests on over 100 crystals, our DFT code's and VASP's mean charges of an element differed by 0.01 e in the median, and by about 0.3 e at most, in perchlorates, where our DFT code's match a calculation with all the electrons."}, "notes": ["Sites are numbered by element in the order of the structure's list, and are given only where an element's atoms differ by 0.05 e or more.", "A Bader charge is not an oxidation state: in a salt it's usually smaller, and in an alloy it also counts how the atoms share the space.", "Our own script averages the atoms' charges, and gives any maximum of the density on a bond between two like atoms of a non-metal or metalloid to those atoms.", "The remaining notes are on the crystal's structure and ground state.", "The gap in r²SCAN is typically 20 to 30% too narrow, by our tests."], "caution": "The crystal's structure or ground state is in some doubt; see the notes after the results.", "values": {"mean_charges_e": {"V": 2.3, "O": -0.92}, "charges_of_unlike_sites_e": {"O1": -0.98, "O2": -0.71, "O3": -1.15, "O4": -1.11, "O5": -1.09, "O6": -1.09, "O7": -0.61, "O8": -0.64}, "mean_basin_volumes_Å3": {"V": 6.7, "O": 14.3}}, "structure": {"cell": {"a": 15.451, "b": 3.565, "c": 10.154, "beta": 110.54}, "sites": [["V", "4i", 0.1171, 0, 0.1145], ["V", "4i", 0.2907, 0, 0.414], ["V", "4i", 0.3398, 0, 0.1114], ["O", "2a", 0, 0, 0], ["O", "4i", 0.1123, 0, 0.2672], ["O", "4i", 0.1825, 0, 0.9438], ["O", "4i", 0.2439, 0, 0.5744], ["O", "4i", 0.2672, 0, 0.2235], ["O", "4i", 0.3637, 0, 0.9258], ["O", "4i", 0.3978, 0, 0.4792], ["O", "4i", 0.4404, 0, 0.2202]], "relaxed_in": "r²SCAN", "starting_structure": "a calculated one from the Materials Project"}, "ground_state": {"method": "r²SCAN", "program": "our DFT code", "energy_above_hull_meV_per_atom": 35, "magnetic_order": "none"}, "notes_on_the_results": {"notes": ["The basins leave out 3% of the cell, where the density is under 0.001 electrons per bohr³.", "The remaining notes are on the crystal's structure and ground state.", "The crystal lies 35 meV per atom above another structure of this formula, one from our own calculations in space group P4/n.", "Another structure of this formula, a measured one (COD 2020756) in space group Pmmn, lies 23 meV per atom below the crystal."]}, "run_times": {"this_property": ["Our DFT code, r²SCAN single point with Bader charges (21 atoms, 180 k-points): 18 s on 16 vCPUs (AMD EPYC)."]}}